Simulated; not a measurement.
{"material": "amorphous B₃₉Al₂₄Si₂₄P₁₃ oxide", "family": "silicate glasses and oxynitrides", "design": {"base": "B", "second": "Al", "second_percent": 24, "third": "Si", "third_percent": 24, "fourth": "P", "fourth_percent": 13, "nitrogen": 0}, "nominal_atomic_percent": {"Al": 8.73, "B": 14.18, "O": 63.64, "P": 4.73, "Si": 8.73}, "method": "One cell of this glass, which learned potentials quenched from the melt and DFT then relaxed. One cell's values scatter about the glass's. Springs kept the hot anions from pairing. So fast a quench leaves more disorder than a real glass has, and the composition may really crystallise or unmix. VASP then calculated the cells in r²SCAN+rVV10 at one k-point, without spin. A cell counts as relaxed if no force is over 0.15 eV/Å. A learned potential proposes how the ions follow a strain or a field, and directions in which it slides are pinned. That can leave one cell's modulus a fifth too high. The moduli are Voigt's averages, an upper bound. Neighbours are counted within 1.32 times the cation's usual distance to its three nearest anions, and their means are over the cations. The mean bond length averages each kind of bond's median. The formation energy is from the elements' crystals and molecules, whose runs had their own cutoff and k-meshes, with no correction. The electrons' responses are plain r²SCAN's. The spectrum is of independent electrons on a finer mesh, with the empty bands raised by HSE06's shift. Tauc's line is fitted where α is 30,000 to 200,000 per cm, and no gap is given where it ends well below the cells' lowest transitions. The index is at 633 nm, from ε∞ in a finite field, with that spectrum's dispersion.", "check_against_measurements": {"summary": "Against measurements on dense films and bulk glasses of oxides and oxynitrides, this method's mean error, and its root-mean-square error in a change, were: density 1% low and 5% (45 cases); Young's modulus 18% low and 21% (29 cases); index 1% high and 3% (34 cases); dielectric constant κ 3% low and 37% (76 cases); Tauc gap 13% low and 23% (31 cases, and 1 with no value). Over amorphous materials of all sorts, they were 1% high and 2% for 50 bond lengths, and 1% high and 13% for 53 coordination numbers. No formation energy or thermal conductivity was compared.", "properties": {"density": {"bar": "met", "least_change_taken_as_resolved": "12%"}, "Young's modulus": {"bar": "missed, with an error in a change of 21% (23% among films), against a bar of 11% and 64% for predicting no change", "least_change_taken_as_resolved": "26%"}, "refractive index": {"bar": "missed, with an error in a change of 4.1% among films, against a bar of 3.5% and 19% for predicting no change", "least_change_taken_as_resolved": "7%"}, "dielectric constant κ": {"bar": "missed, with an error in a change of 37% (45% among films), against a bar of 15% and 90% for predicting no change", "least_change_taken_as_resolved": "57%"}, "Tauc gap": {"bar": "missed, with an error in a change of 23%, against a bar of 9% and 39% for predicting no change", "least_change_taken_as_resolved": "26%"}, "mean bond length": {"bar": "missed, with an error in a change of 2.7% among films, against a bar of 2% and 22% for predicting no change", "least_change_taken_as_resolved": "4%"}, "mean coordination number": {"bar": "missed, with an error in a change of 13% (15% among films), against a bar of 10% and 69% for predicting no change", "least_change_taken_as_resolved": "17%"}}}, "atoms_in_the_cell": {"Al": 9, "B": 15, "O": 64, "P": 4, "Si": 9}, "density_g_per_cm3": 2.182, "youngs_modulus_gpa": 46.705, "mean_coordination": 3.676, "mean_bond_length_angstrom": 1.566, "formation_energy_ev_per_atom": -2.764, "static_dielectric_constant": 4.312, "refractive_index": 1.486, "tauc_gap_ev": 7.401, "bulk_modulus_gpa": 20.885, "shear_modulus_gpa": 20.716, "electronic_dielectric_constant": 2.183, "hse06_gap_between_levels_at_gamma_ev": 6.244, "failures": [], "structure_from_the_learned_potential": {"cubic_cell_side_angstrom": 11.22, "positions_angstrom": {"Al": [[2.66, 4.147, 4.568], [8.702, 9.699, 10.273], [8.331, 1.281, 8.322], [0.541, 8.783, 10.993], [6.531, 7.319, 10.782], [1.997, 9.746, 6.964], [8.85, 6.439, 9.866], [5.224, 8.319, 4.24], [1.652, 3.359, 9.681]], "B": [[0.6, 10.007, 4.532], [10.781, 1.522, 8.972], [8.446, 1.125, 5.46], [4.723, 3.236, 4.599], [5.683, 1.566, 7.402], [9.45, 10.331, 4.374], [10.113, 5.401, 7.368], [0.006, 10.323, 8.89], [4.872, 6.606, 8.553], [8.357, 4.781, 5.696], [3.916, 1.843, 2.792], [6.977, 2.412, 3.821], [6.61, 10.828, 8.881], [6.917, 7.021, 2.369], [5.101, 0.024, 10.871]], "O": [[0.309, 5.334, 7.453], [0.602, 4.681, 10.158], [8.283, 4.801, 4.351], [8.089, 8.029, 10.06], [4.131, 2.564, 1.682], [10.676, 0.229, 8.393], [6.246, 9.959, 7.859], [4.329, 4.394, 5.106], [1.293, 10.471, 5.55], [5.685, 9.513, 5.389], [7.364, 5.671, 10.5], [4.513, 9.205, 2.932], [9.438, 6.033, 8.32], [8.115, 10.855, 9.085], [10.902, 8.702, 1.404], [1.145, 9.754, 8.516], [1.897, 8.017, 6.491], [2.293, 4.039, 8.155], [8.061, 6.211, 2.185], [4.864, 1.359, 10.62], [8.759, 1.2, 1.639], [9.624, 2.201, 9.042], [9.619, 4.874, 6.235], [10.505, 5.927, 3.246], [0.769, 1.935, 9.369], [0.914, 5.703, 1.144], [5.395, 2.898, 7.3], [5.374, 5.429, 8.084], [4.472, 10.608, 0.674], [7.963, 3.168, 0.103], [1.902, 9.218, 0.898], [8.362, 10.073, 0.658], [3.808, 7.161, 7.807], [10.557, 9.668, 9.996], [6.339, 7.51, 1.233], [5.967, 10.542, 10.116], [10.024, 6.109, 11.107], [2.48, 5.69, 6.252], [1.372, 7.592, 2.9], [8.043, 1.698, 4.269], [6.451, 7.266, 3.607], [10.549, 9.512, 4.556], [3.669, 9.964, 7.13], [5.234, 7.245, 9.653], [0.895, 7.189, 10.353], [5.456, 3.886, 11.004], [2.958, 3.216, 10.724], [1.448, 3.633, 5.813], [1.834, 5.086, 3.438], [5.896, 2.606, 4.609], [4.024, 7.331, 5.245], [5.181, 0.706, 6.511], [4.084, 0.547, 3.003], [9.37, 3.847, 2.171], [1.182, 10.021, 3.2], [8.782, 10.263, 3.212], [9.162, 11.178, 5.401], [6.967, 2.889, 2.54], [7.205, 3.706, 8.909], [3.556, 2.626, 3.942], [8.249, 1.714, 6.64], [6.489, 1.109, 8.465], [7.232, 4.678, 6.439], [6.481, 11.049, 2.274]], "P": [[3.125, 7.152, 6.429], [1.026, 8.917, 2.138], [1.569, 4.605, 6.973], [0.306, 5.907, 10.962]], "Si": [[4.338, 2.724, 0.079], [8.311, 2.741, 1.621], [6.295, 4.192, 7.639], [5.177, 10.273, 6.686], [6.96, 4.073, 10.472], [8.069, 10.952, 1.939], [9.048, 5.232, 2.985], [0.803, 6.042, 2.741], [4.908, 10.563, 2.228]]}}, "structure_relaxed_by_dft": {"cubic_cell_side_angstrom": 11.117, "positions_angstrom": {"Al": [[2.429, 4.11, 4.473], [8.695, 9.734, 10.229], [8.027, 1.581, 8.406], [0.652, 8.892, 10.912], [6.544, 7.342, 10.465], [2.154, 9.669, 7.054], [8.88, 6.421, 9.56], [5.032, 8.033, 4.183], [1.946, 3.322, 9.544]], "B": [[0.69, 10.08, 4.682], [10.672, 1.72, 8.945], [8.15, 1.214, 5.52], [4.509, 3.262, 4.536], [5.568, 1.332, 7.212], [9.364, 10.363, 4.547], [9.871, 5.211, 7.193], [0.129, 10.448, 8.885], [4.809, 6.374, 8.39], [8.12, 4.679, 5.6], [3.8, 1.906, 2.658], [6.816, 2.466, 3.751], [6.635, 10.668, 8.789], [6.694, 6.862, 2.149], [5.363, 10.992, 10.915]], "O": [[0.108, 4.928, 7.529], [1.453, 4.861, 10.251], [7.996, 4.902, 4.279], [8.182, 8.02, 9.923], [3.909, 2.613, 1.519], [10.739, 0.437, 8.338], [6.493, 9.753, 7.747], [4.054, 4.346, 5.155], [1.594, 10.424, 5.583], [5.745, 8.964, 5.435], [7.387, 5.638, 10.167], [4.374, 9.181, 3.076], [9.197, 6.094, 7.918], [8.085, 10.971, 9.117], [10.807, 8.757, 1.385], [1.297, 9.844, 8.606], [1.792, 7.968, 6.623], [2.313, 3.909, 7.904], [7.915, 6.14, 2.004], [5.51, 1.258, 10.953], [8.7, 1.214, 1.672], [9.493, 2.349, 8.933], [9.401, 4.573, 6.105], [10.259, 6.042, 3.304], [0.682, 2.202, 9.491], [0.679, 5.935, 1.165], [5.231, 2.663, 7.112], [5.233, 5.094, 8.183], [4.633, 10.359, 0.749], [8.033, 3.218, 0.083], [1.927, 9.304, 1.027], [8.267, 9.974, 0.735], [3.696, 6.756, 7.613], [10.533, 9.802, 9.976], [6.192, 7.408, 1.006], [5.972, 10.22, 9.986], [10.188, 5.717, 10.46], [2.041, 5.646, 6.092], [1.264, 7.677, 3.005], [7.876, 1.811, 4.292], [6.108, 6.962, 3.357], [10.522, 9.728, 4.961], [3.846, 9.65, 7.235], [5.288, 7.212, 9.29], [0.949, 7.312, 10.235], [5.52, 3.884, 10.948], [3.385, 2.632, 10.102], [1.232, 3.486, 5.669], [1.664, 5.101, 3.354], [5.7, 2.686, 4.478], [3.688, 7.182, 5.097], [5.275, 0.423, 6.267], [4.103, 0.644, 2.917], [9.296, 3.844, 2.255], [1.038, 10.1, 3.263], [8.967, 10.249, 3.261], [8.742, 11.098, 5.511], [6.859, 2.891, 2.448], [7.091, 3.397, 8.796], [3.374, 2.682, 3.787], [7.935, 1.849, 6.675], [6.226, 0.963, 8.395], [7.009, 4.584, 6.372], [6.514, 10.863, 2.514]], "P": [[2.893, 6.987, 6.346], [0.973, 8.993, 2.207], [1.383, 4.414, 6.858], [0.543, 5.933, 10.763]], "Si": [[4.566, 2.564, 0.028], [8.265, 2.755, 1.616], [6.118, 3.939, 7.528], [5.321, 9.901, 6.639], [6.991, 4.055, 10.325], [8.077, 10.848, 2.045], [8.864, 5.261, 2.958], [0.655, 6.151, 2.765], [4.925, 10.462, 2.338]]}}, "run_times": ["melt and quench on the learned potential PET-MAD-S 1.6 (with VASP's single points, to correct its pressure), 6 runs (99 to 102 atoms): 3,291 to 8,667 s each on 4 vCPUs (AMD EPYC, Intel Xeon).", "r²SCAN+rVV10 relaxation in VASP, 6 runs (99 to 102 atoms): 279 to 1,005 s each on 16 vCPUs (AMD EPYC, Intel Xeon).", "r²SCAN response to a field in VASP, 4 runs (99 to 102 atoms): 610 to 2,086 s each on 16 vCPUs (AMD EPYC, Intel Xeon).", "r²SCAN response to a field in VASP (again, by damped steps, as the Born charges had missed their sum rule), 3 runs (101 to 102 atoms): 2,208 to 2,719 s each on 16 vCPUs (AMD EPYC).", "r²SCAN+rVV10 force constants in VASP, 4 runs (99 to 102 atoms): 442 to 895 s each on 16 vCPUs (AMD EPYC, Intel Xeon).", "r²SCAN+rVV10 elastic constants in VASP, 6 runs (99 to 102 atoms): 895 to 1,232 s each on 16 vCPUs (AMD EPYC, Intel Xeon).", "HSE06 levels in VASP, 4 runs (99 to 102 atoms): 123 to 436 s each on 16 vCPUs (AMD EPYC, Intel Xeon).", "r²SCAN optical spectrum in VASP, 4 runs (99 to 102 atoms): 363 to 629 s each on 16 vCPUs (AMD EPYC, Intel Xeon)."]}